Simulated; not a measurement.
{"formula": "BaAu3Ga", "space_group": "P4/nmm", "property": "optical response and colour of a metal", "method": {"name": "r²SCAN", "program": "dft", "known_error": "In our tests on 21 metals, its reflectance near 633 nm missed the measured one by 4 percentage points in the median, but by 19 to 28 in copper, TiN and AuAl₂, and in an earlier test by 38 in VN."}, "notes": ["The spectrum is that of independent particles, without local fields or spin–orbit coupling. The free electrons' damping isn't calculated, but taken as 0.1 eV. The transitions between bands are smeared by 0.1 eV, and their lifetimes, which would smooth peaks and dips, are left out.", "A reflectance is a flat surface's at normal incidence, and the colour is that of its mirror reflection in daylight. They and ε are means over polarisations. The film is free-standing and has that mean ε, and the sunlight is AM1.5G. The sphere is far smaller than the wavelength, and a value for a range is a mean over photon energy. The dip is the lowest clear local minimum from 390 to 750 nm, and its place is only rough.", "r²SCAN puts the filled d bands of Au too high, so any transitions from them begin too low, in a true metal by some tenths of an eV.", "The lowest plasmon is taken as the first energy at which ε₁ rises through zero with an ε₂ under 2, or under 5 if that zero is sharp. The strongest peak of energy loss can lie far higher. Over 8 eV ε₁ often grazes zero, so the plasmon can be many eV wide, and another zero could have counted. Its energy hasn't been tested against measurement."], "structure": {"origin_choice": 2, "cell": {"a": 6.741, "c": 5.218}, "sites": [["Ba", "2a", 0.75, 0.25, 0], ["Au", "2c", 0.25, 0.25, 0.185], ["Au", "4e", 0, 0, 0.5], ["Ga", "2c", 0.25, 0.25, 0.7071]], "relaxed_in": "r²SCAN", "starting_structure": "a calculated one, made by putting other elements into a structure from the Materials Project or the Crystallography Open Database and relaxing it with the learned potential PET-OMat"}, "values": {"unscreened_plasma_energy_of_free_electrons_eV": 3.73, "least_unscreened_plasma_energy_over_polarisations_eV": 3.18, "polarisation_of_plasmon_and_onset": "along c", "lowest_plasmon_eV": 10.28, "interband_onset_eV": null, "reflectance_percent": {"450 nm": 51, "550 nm": 45, "633 nm": 45, "650 nm": 46}, "permittivity_at_633_nm": {"ε1": -0.4, "ε2": 11}, "dip_in_reflectance": {"wavelength_nm": 580, "reflectance_percent": 42}, "interband_ε2": {"0.5 eV": 77, "0.75 eV": 46, "1 eV": 29, "1.25 eV": 20, "1.5 eV": 12, "2 eV": 11, "3 eV": 12, "5 eV": 5.5}, "plasmonic_quality_−ε1/ε2_at_633_nm": 0.04, "colour_CIELAB": {"L*": 73, "a*": -1, "b*": -6, "C*": 6}, "sunlight_absorbed_by_an_opaque_piece_percent": 41, "daylight_through_a_10_nm_film_percent": 33, "width_of_hyperbolic_range_eV": 0.0, "absorption_of_a_small_sphere_in_water_um2_per_um3": {"400 to 700 nm": 21, "700 to 1350 nm": 7.9}, "mean_interband_ε2_from_800_to_2500_nm": 33}, "ground_state": {"method": "r²SCAN", "program": "dft", "energy_above_hull_meV_per_atom": 0, "magnetic_order": "none"}, "notes_on_the_results": {"notes": ["The free electrons' plasma energy is 3.73 eV (3.2 across c and 4.6 along c). The plasmon is given for light polarised along c, where the crystal conducts best. That polarisation's ε₁ first rises through zero at 1.82 eV, but with an ε₂ of 9.3 that is too damped to count as a plasmon. The lowest zero that is sharp, or has little loss, is the plasmon at 10.28 eV.", "Up to 8 eV, the mean ε₂ of the transitions between bands has a local peak of 15 at 2.4 eV. For light polarised along c, the ε₂ of the transitions between bands is already over 1 at 0.3 eV, the lowest energy that is looked at, so no onset is given. A clear window, in which it stays under 1 just above the plasmon, is looked for only where the plasmon lies under 5 eV.", "At 633 nm, by axis, ε is −2.0 + 9.9i across c and 2.8 + 12i along c. Depending on the polarisation, it reflects 47% across c and 41% along c, a contrast of 5 points by the unrounded values.", "Between 0.5 and 5 eV, a small sphere of it in water absorbs with its most prominent peak at 1.98 eV, where its cross-section for each volume is 18 μm² per μm³ and ε is −1.6 + 9.8i for the polarisation that absorbs most. By 5 eV that cross-section has risen further, to 71. The sphere's plasmon needs ε₁ near −3.5 and a small ε₂.", "From 4.76 eV to 5.19 eV, ε₁ is negative for one polarisation and positive for another, and that is the widest of several such stretches. But to count as hyperbolic it has to be larger in size than ε₂ in both, and no such range is 0.05 eV wide. Within that stretch it comes nearest at 4.96 eV, where ε is −0.46 + 5.5i across c and 0.48 + 5.6i along c."]}, "run_times": {"this_property": ["r²SCAN single point with independent-particle optics (10 atoms, 250 k-points, 159 bands, k·p interpolation between the k-points): 2.2 min on 4 vCPUs (Intel Xeon)."]}}